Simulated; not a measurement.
{"material": "amorphous La₅₃Al₃₁Ti₁₆ oxide", "family": "optical oxide films and glasses", "design": {"base": "La", "second": "Al", "second_percent": 31, "third": "Ti", "third_percent": 16, "fourth": null, "fourth_percent": 0}, "nominal_atomic_percent": {"Al": 12.02, "La": 20.54, "O": 61.24, "Ti": 6.2}, "method": "One cell of this glass, which learned potentials quenched from the melt and DFT then relaxed. One cell's values scatter about the glass's. Springs kept the hot anions from pairing. So fast a quench leaves more disorder than a real glass has, and the composition may really crystallise or unmix. VASP then calculated the cells in r²SCAN+rVV10 at one k-point, without spin. A learned potential proposes how the ions follow a strain or a field, and directions in which it slides are pinned. That can leave one cell's modulus a fifth too high. The moduli are Voigt's averages, an upper bound. Neighbours are counted within 1.32 times the cation's usual distance to its three nearest anions, and their means are over the cations. The mean bond length averages each kind of bond's median. The formation energy is from the elements' crystals and molecules, with no correction. The electrons' responses are plain r²SCAN's. The spectrum is of independent electrons on a finer mesh, with the empty bands raised by HSE06's shift. Tauc's line is fitted where α is 30,000 to 200,000 per cm, and no gap is given where it ends well below the cells' lowest transitions. The index is at 633 nm, from ε∞ in a finite field, with that spectrum's dispersion.", "check_against_measurements": {"summary": "Against measurements on dense films and bulk glasses of oxides and oxynitrides, this method's mean error, and its root-mean-square error in a change, were: density 1% low and 5% (45 cases); Young's modulus 18% low and 21% (29 cases); index 1% high and 3% (34 cases); dielectric constant κ 3% low and 37% (76 cases); Tauc gap 13% low and 23% (31 cases, and 1 with no value). Over amorphous materials of all sorts, they were 1% high and 2% for 50 bond lengths, and 1% high and 13% for 53 coordination numbers. No formation energy or thermal conductivity was compared.", "properties": {"density": {"bar": "met", "least_change_taken_as_resolved": "12%"}, "Young's modulus": {"bar": "missed, with an error in a change of 21% (23% among films), against a bar of 11% and 64% for predicting no change", "least_change_taken_as_resolved": "26%"}, "refractive index": {"bar": "missed, with an error in a change of 4.1% among films, against a bar of 3.5% and 19% for predicting no change", "least_change_taken_as_resolved": "7%"}, "dielectric constant κ": {"bar": "missed, with an error in a change of 37% (45% among films), against a bar of 15% and 90% for predicting no change", "least_change_taken_as_resolved": "57%"}, "Tauc gap": {"bar": "missed, with an error in a change of 23%, against a bar of 9% and 39% for predicting no change", "least_change_taken_as_resolved": "26%"}, "mean bond length": {"bar": "missed, with an error in a change of 2.7% among films, against a bar of 2% and 22% for predicting no change", "least_change_taken_as_resolved": "4%"}, "mean coordination number": {"bar": "missed, with an error in a change of 13% (15% among films), against a bar of 10% and 69% for predicting no change", "least_change_taken_as_resolved": "17%"}}}, "known_limit": "In the comparison with measurements, five of nine films with much La or Zr had a calculated κ of 1.6 to 1.8 times the measured one, though two of LaLuO₃ had a third too little. So a rise in κ that comes from adding either may not be real.", "atoms_in_the_cell": {"Al": 12, "La": 20, "O": 60, "Ti": 6}, "density_g_per_cm3": 5.059, "youngs_modulus_gpa": 80.817, "mean_coordination": 5.684, "mean_bond_length_angstrom": 2.229, "formation_energy_ev_per_atom": -3.519, "bulk_modulus_gpa": 75.34, "shear_modulus_gpa": 30.584, "failures": [], "structure_from_the_learned_potential": {"cubic_cell_side_angstrom": 11.288, "positions_angstrom": {"Al": [[6.769, 10.672, 6.007], [0.957, 10.334, 2.391], [9.37, 10.446, 0.668], [3.483, 8.175, 1.49], [2.906, 6.329, 10.352], [9.176, 5.295, 0.765], [10.475, 3.482, 3.806], [5.465, 8.846, 4.043], [0.419, 3.67, 1.313], [3.226, 6.889, 4.042], [3.54, 0.422, 3.344], [9.424, 6.463, 4.293]], "La": [[10.835, 5.193, 9.497], [1.139, 8.409, 8.731], [0.735, 4.92, 6.181], [5.142, 8.392, 9.294], [0.294, 7.446, 1.661], [3.551, 10.131, 6.307], [0.611, 0.899, 5.43], [7.919, 7.551, 6.943], [8.159, 2.464, 0.557], [6.116, 10.91, 1.576], [2.104, 2.279, 8.569], [8.524, 3.053, 6.979], [4.32, 5.091, 7.819], [6.609, 4.317, 3.878], [9.533, 11.183, 8.396], [7.186, 7.456, 1.749], [9.307, 9.61, 3.932], [5.685, 1.03, 9.183], [2.943, 10.81, 10.966], [4.046, 3.085, 0.729]], "O": [[7.956, 9.352, 0.492], [0.733, 3.056, 4.595], [4.959, 7.126, 4.093], [7.538, 8.809, 9.061], [0.761, 9.825, 6.56], [1.447, 4.432, 8.323], [0.566, 2.962, 10.958], [10.337, 2.908, 2.149], [2.578, 8.165, 5.123], [8.331, 10.082, 6.629], [3.898, 7.558, 11.188], [7.81, 5.026, 1.816], [5.252, 10.443, 10.651], [3.223, 9.725, 8.659], [5.496, 0.397, 6.751], [3.641, 4.752, 10.371], [7.125, 2.323, 2.71], [1.895, 11.196, 3.638], [1.962, 3.559, 2.152], [3.265, 3.684, 5.989], [1.215, 6.83, 10.571], [7.413, 0.298, 4.62], [7.911, 1.462, 8.627], [3.998, 0.686, 1.679], [5.012, 8.804, 2.018], [10.457, 1.614, 7.208], [9.853, 7.407, 8.746], [6.064, 6.543, 7.995], [4.585, 10.453, 4.024], [0.456, 8.956, 3.7], [4.378, 4.184, 3.004], [10.573, 5.198, 4.106], [0.85, 0.381, 9.613], [9.913, 4.704, 7.423], [8.972, 6.891, 0.062], [7.117, 9.046, 3.399], [9.656, 0.703, 10.973], [2.762, 0.993, 6.667], [1.043, 0.441, 1.121], [4.469, 2.7, 8.031], [8.471, 0.222, 1.953], [10.119, 0.496, 4.041], [9.054, 4.211, 10.671], [9.338, 7.356, 2.778], [3.737, 1.921, 4.269], [10.941, 5.248, 1.044], [8.971, 2.922, 4.597], [10.06, 7.744, 5.386], [3.225, 6.947, 8.707], [6.043, 3.16, 5.886], [2.095, 9.309, 1.368], [10.185, 9.562, 10.333], [2.388, 5.42, 4.484], [10.622, 9.814, 1.725], [2.611, 6.987, 2.396], [0.891, 7.142, 6.902], [3.412, 1.617, 10.303], [5.875, 9.121, 5.873], [7.898, 6.004, 5.004], [6.063, 1.998, 11.272]], "Ti": [[8.443, 1.315, 3.601], [0.156, 1.156, 11.068], [2.862, 3.722, 3.857], [4.444, 2.23, 6.144], [0.724, 8.376, 5.488], [8.935, 8.266, 10.085]]}}, "structure_relaxed_by_dft": {"cubic_cell_side_angstrom": 11.259, "positions_angstrom": {"Al": [[6.765, 10.592, 6.0], [0.97, 10.303, 2.393], [9.36, 10.428, 0.686], [3.485, 8.119, 1.47], [2.895, 6.294, 10.297], [9.135, 5.274, 0.768], [10.447, 3.448, 3.768], [5.438, 8.795, 4.055], [0.429, 3.659, 1.277], [3.218, 6.853, 4.031], [3.528, 0.428, 3.348], [9.394, 6.438, 4.214]], "La": [[10.73, 5.254, 9.473], [1.131, 8.447, 8.733], [0.594, 5.002, 6.133], [5.167, 8.355, 9.246], [0.297, 7.426, 1.647], [3.55, 10.124, 6.309], [0.64, 0.923, 5.445], [8.088, 7.335, 7.01], [8.141, 2.444, 0.566], [6.095, 10.874, 1.617], [2.095, 2.353, 8.596], [8.454, 3.039, 6.971], [4.34, 5.097, 7.736], [6.572, 4.316, 3.877], [9.517, 11.135, 8.343], [7.141, 7.428, 1.76], [9.288, 9.58, 3.95], [5.652, 1.02, 9.178], [2.95, 10.778, 10.935], [4.027, 3.068, 0.741]], "O": [[7.962, 9.314, 0.484], [0.725, 3.071, 4.6], [4.955, 7.06, 4.072], [7.553, 8.783, 9.014], [0.754, 9.835, 6.531], [1.24, 4.414, 8.24], [0.577, 2.939, 10.901], [10.324, 2.881, 2.11], [2.605, 8.166, 5.094], [8.351, 9.988, 6.562], [3.93, 7.473, 11.158], [7.767, 5.015, 1.817], [5.263, 10.384, 10.643], [3.258, 9.703, 8.641], [5.514, 0.391, 6.743], [3.538, 4.672, 10.291], [7.098, 2.309, 2.715], [1.888, 11.172, 3.645], [1.95, 3.54, 2.149], [3.287, 3.692, 5.969], [1.216, 6.841, 10.539], [7.383, 0.268, 4.617], [7.886, 1.421, 8.6], [3.98, 0.707, 1.683], [5.005, 8.746, 2.026], [10.423, 1.647, 7.198], [9.903, 7.468, 8.759], [6.126, 6.457, 7.99], [4.585, 10.426, 3.989], [0.472, 8.931, 3.686], [4.34, 4.197, 3.019], [10.533, 5.174, 3.992], [0.86, 0.37, 9.571], [9.64, 4.92, 7.368], [8.923, 6.843, 0.014], [7.094, 9.017, 3.42], [9.623, 0.7, 10.954], [2.773, 1.028, 6.701], [1.048, 0.433, 1.116], [4.485, 2.725, 8.018], [8.451, 0.204, 1.964], [10.098, 0.509, 4.056], [9.01, 4.183, 10.647], [9.314, 7.359, 2.722], [3.718, 1.912, 4.291], [10.906, 5.231, 1.004], [8.947, 2.928, 4.586], [10.107, 7.635, 5.348], [3.244, 6.918, 8.664], [6.063, 3.168, 5.893], [2.115, 9.281, 1.364], [10.191, 9.574, 10.335], [2.344, 5.426, 4.523], [10.608, 9.794, 1.738], [2.591, 6.954, 2.388], [0.936, 7.168, 6.915], [3.421, 1.605, 10.285], [5.792, 9.091, 5.878], [7.856, 6.03, 4.917], [6.04, 2.008, 11.246]], "Ti": [[8.408, 1.305, 3.616], [0.154, 1.14, 11.03], [2.836, 3.722, 3.883], [4.448, 2.225, 6.15], [0.758, 8.37, 5.47], [8.908, 8.297, 10.111]]}}, "run_times": ["melt and quench on the learned potential PET-MAD-S 1.6 (with VASP's single points, to correct its pressure), 6 runs (98 atoms): 5,707 to 8,133 s each on 4 vCPUs (AMD EPYC).", "r²SCAN+rVV10 relaxation in VASP, 6 runs (98 atoms): 473 to 2,705 s each on 16 vCPUs (AMD EPYC, Intel Xeon).", "r²SCAN response to a field in VASP, 4 runs (98 atoms): 1,675 to 3,136 s each on 16 vCPUs (AMD EPYC, Intel Xeon).", "r²SCAN+rVV10 force constants in VASP, 4 runs (98 atoms): 672 to 1,469 s each on 16 vCPUs (AMD EPYC, Intel Xeon).", "r²SCAN+rVV10 elastic constants in VASP, 5 runs (98 atoms): 1,123 to 2,792 s each on 16 vCPUs (AMD EPYC).", "HSE06 levels in VASP, 4 runs (98 atoms): 302 to 430 s each on 16 vCPUs (AMD EPYC, Intel Xeon).", "r²SCAN optical spectrum in VASP, 4 runs (98 atoms): 718 to 1,896 s each on 16 vCPUs (AMD EPYC).", "r²SCAN+rVV10 elastic constants in VASP, with no result: 2,628 s on 16 vCPUs (AMD EPYC)."]}